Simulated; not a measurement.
{"formula": "Sr6Pd2Cu", "space_group": "C2/m", "property": "plasma frequency and Fermi velocity", "method": {"name": "r²SCAN+rVV10", "program": "The DFT code and BoltzTraP2 26.3.1", "known_error": "In our tests on 28 metals, its plasma frequencies missed the measured ones by 13% in the median and were mostly too high, most of all in the magnets Fe and FeSn, at 1.7 and 2.6 times the measured."}, "notes": ["BoltzTraP2 interpolated the bands from 457 irreducible k-points. The sums over the Fermi surface are at 300 K, without spin–orbit coupling. The plasma frequency is Drude's, unscreened. All electrons are taken to have one mean free path λ, which isn't calculated. Correlations that make electrons heavier are left out."], "structure": {"cell": {"a": 18.835, "b": 4.407, "c": 8.605, "beta": 101.3}, "sites": [["Sr", "4i", 0.1656, 0, 0.0918], ["Sr", "4i", 0.1699, 0, 0.5754], ["Sr", "4i", 0.4968, 0, 0.7507], ["Pd", "4i", 0.3342, 0, 0.6686], ["Cu", "2a", 0, 0, 0]], "relaxed_in": "r²SCAN+rVV10", "starting_structure": "a calculated one from the Alexandria database"}, "values": {"plasma_frequency_eV": 2.95, "rms_fermi_velocity_1e5_m_per_s": 4.86, "resistivity_times_mean_free_path_1e-16_ohm_m2": 28.7, "lowest_plasma_frequency_eV": 2.56, "highest_plasma_frequency_eV": 3.52, "resistivity_times_mean_free_path_along_best_axis_1e-16_ohm_m2": 21.1, "resistivity_times_mean_free_path_along_worst_axis_1e-16_ohm_m2": 35.8}, "ground_state": {"method": "r²SCAN+rVV10", "program": "dft", "energy_above_hull_meV_per_atom": 85, "magnetic_order": "none"}, "notes_on_the_results": {"notes": ["The plasma frequency is 3.52 eV at 23° from [10−1], 2.69 at 18° from [101] and 2.56 along b, with a root mean square of 2.95. On their own k-mesh, these sums have 0.55 states per eV and atom at the Fermi level.", "The resistivity times λ is 21.1 × 10⁻¹⁶ Ω m² at 21° from [10−1], 34.4 at 20° from [101] and 35.8 along b, with a harmonic mean of 28.7."]}, "run_times": {"this_property": ["r²SCAN+rVV10 single point with band energies, 5 runs (9 atoms, 150 k-points): from 16 s (bands at 69 k-points) to 39 s (bands at 320 k-points) on 16 vCPUs, summing to 2.2 min.", "BoltzTraP2, band interpolation and Boltzmann transport, 3 runs (9 atoms, 6 bands): from 3 s (69 irreducible k-points) to 3 s (457 irreducible k-points) on 4 vCPUs (Intel Xeon), summing to 9 s.", "Together these used 37 vCPU-minutes."]}}